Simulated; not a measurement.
{"formula": "C7H5N3O", "space_group": "P2_1/c", "property": "orbital make-up of the electronic states", "method": {"name": "r²SCAN+rVV10, with Löwdin's projections of the states", "program": "our DFT code", "known_error": "In our tests on 61 crystals, our DFT code and VASP agreed within 0.05 eV on a centre and 1 point on a share nine times in ten, but another choice of orbitals often changes a share by 10 to 60% of itself, and typically moves a centre by 0.1 eV, or by 0.3 for an early metal's d and 0.7 for a metal's p."}, "notes": ["Our DFT code projects the states on free atoms' orbitals, made orthogonal by Löwdin's method, and our own script averages over energy, so counts and shares are approximate.", "A shell's centre is the mean energy of the middle 80% of its filled states, over all its element's atoms, and its marks are the means around their 10% and 90% points. Its count includes its share of the bonds, so a formally empty shell has one too.", "What a shell has below the lowest energy that is counted, as in the 2s bands of N, O and F, is left out, so its count can be short.", "Energies are from the valence-band top, and states are counted down to −12 eV. A shell may have gaps between its marks, so its centre is a mean and needn't be a level. Weight in a distant band can pull a mark far out, and the centre too.", "The shares of the highest filled and the lowest empty state are means over any states that are degenerate with them. Those within 0.3 eV can differ, since a flatter band nearby can outweigh that state.", "The rest of the states lies in shells that aren't named, such as most elements' outer s, or in no orbital, as between the atoms.", "The remaining notes are on the crystal's structure and ground state.", "In a crystal of molecules, the gap in r²SCAN+rVV10 was typically 35 to 45% narrower than by G₀W₀ in our tests."], "structure": {"cell": {"a": 3.636, "b": 16.937, "c": 10.485, "beta": 95.47}, "sites": [["C", "4e", 0.0217, 0.1889, 0.1369], ["C", "4e", 0.0559, 0.0578, 0.194], ["C", "4e", 0.1305, 0.1471, 0.6854], ["C", "4e", 0.2164, 0.2124, 0.2514], ["C", "4e", 0.257, 0.0757, 0.3099], ["C", "4e", 0.2876, 0.2036, 0.7762], ["C", "4e", 0.3371, 0.1537, 0.3395], ["H", "4e", 0.02, 0.4975, 0.3312], ["H", "4e", 0.0771, 0.7316, 0.4354], ["H", "4e", 0.3431, 0.0287, 0.3761], ["H", "4e", 0.3001, 0.6008, 0.5195], ["H", "4e", 0.4911, 0.1689, 0.4296], ["O", "4e", 0.4651, 0.604, 0.6067], ["N", "4e", -0.0063, 0.1035, 0.6103], ["N", "4e", 0.0579, 0.6135, 0.3909], ["N", "4e", 0.4866, 0.1822, 0.8795]], "relaxed_in": "r²SCAN+rVV10", "starting_structure": "a measured one from the Crystallography Open Database"}, "values": {"filled_shells": {"C 2p": {"electrons_per_atom": 2.6, "centre_eV": -4.9, "lower_mark_eV": -9.6, "upper_mark_eV": -1.2}, "H 1s": {"electrons_per_atom": 0.6, "centre_eV": -5.95, "lower_mark_eV": -9.9, "upper_mark_eV": -3.1}, "O 2p": {"electrons_per_atom": 4.4, "centre_eV": -4.46, "lower_mark_eV": -8.5, "upper_mark_eV": -0.5}, "N 2p": {"electrons_per_atom": 3.3, "centre_eV": -3.8, "lower_mark_eV": -7.8, "upper_mark_eV": -1.0}}, "shares_within_0.3_eV_of_the_valence_band_top_percent": {"C 2p": 58, "O 2p": 24, "N 2p": 18, "the rest": 1}, "shares_within_0.3_eV_of_the_conduction_band_bottom_percent": {"N 2p": 44, "C 2p": 44, "O 2p": 8, "the rest": 3}, "shares_of_the_highest_filled_state_percent": {"C 2p": 63, "O 2p": 21, "N 2p": 15, "the rest": 1}, "shares_of_the_lowest_empty_state_percent": {"C 2p": 44, "N 2p": 43, "O 2p": 10, "the rest": 2}}, "ground_state": {"method": "r²SCAN+rVV10", "program": "our DFT code", "energy_above_hull_meV_per_atom": 383, "magnetic_order": "none"}, "notes_on_the_results": {"notes": ["The remaining notes are on the crystal's structure and ground state.", "Its volume ends 8% smaller than in the measured structure from which it began. The calculation leaves out thermal and zero-point expansion."]}, "run_times": {"this_property": ["Our DFT code, r²SCAN+rVV10 single point with density of states (64 atoms, 63 k-points, 360-point k-mesh for the density of states): 3.9 min on 16 vCPUs (Intel Xeon)."]}}